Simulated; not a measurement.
{"material": "amorphous SiO₂/largely crystalline HfO₂ with an oxide layer of 75% Zr and 25% Al", "family": "dipole layers between amorphous silica and largely crystalline hafnia", "design": {"dopant": "Zr", "codopant": "Al", "share": 25}, "added_cations_1e14_per_cm2": {"Al": 1.81, "Zr": 5.44}, "method": "Learned potentials made this structure. NEP89 quenched the two films, and PET-MAD relaxed them, and then, with every mass set to 25 u, melted the middle of the stack at 5000 K, held it at 3200 K for 4.5 ps, cooled it to 1400 K in 9 ps and then to 100 K, and relaxed it. r²SCAN at 500 eV (PAW, Γ point, dipole correction) then relaxed it for up to 12 steps, towards 0.12 eV/Å. Atoms tagged 0 stayed where the potentials put them, and those tagged 2 moved as one body. The undoped stacks' and crystalline oxides' values were calculated beforehand in the DFT code, with the same PAW files. A threshold shift is the vacuum step of a blank, which is the same stack with a layer of HfO₂, less this stack's.", "check_against_measurements": "This method missed its check: for six elements, differences between mean shifts were 0.32 V off, where 0.25 was allowed and predicting no change gives 0.44. That supports a large change's direction, and not its size. The other quantities are unchecked. Measured with Al alone, in other stacks: +40 mV for each 10¹⁴/cm² (Suarez-Segovia et al., IEEE Electron Device Letters), and +0.12 V for 0.56 nm of its oxide (Zheng et al., IEEE Transactions on Electron Devices, 2022). No measured shift was compared for Zr.", "limits": "There is no silicon channel, gate metal or fixed charge, and the layer was put at the interface by hand. The potentials have no explicit long-range electrostatics. PET-MAD's energies favour large dipoles more than r²SCAN's do, so it probably exaggerates differences between layers. The slab's free faces can set its gap. The melt's height is fixed by an assumed volume for each oxide, which the added thickness mostly repeats.", "note": "This is one small glass. Its step scatters from glass to glass by 0.6 to 1.2 V, depending on the layer, so only the mean of many is a prediction. A state's shares are as the DFT code divides it among the atoms, and another division would give other shares.", "zero_of_the_shifts": "The blank only adds HfO₂ to HfO₂, which should shift nothing, yet its vacuum step lies 0.26 ± 0.05 V from that of the stack with no layer, for an unknown cause. So the zero of these shifts is unsure by about that much, and those from the blank were mostly more negative than the measured ones. This layer's mean shift is negative from the blank and positive from the stack with no layer, so the calculation doesn't show which way it moves a threshold.", "threshold_shift_of_all_cells_V": {"mean": -0.049, "standard_error": 0.066, "cells": 128, "mean_from_the_stack_with_no_layer": 0.216}, "r2SCAN": {"vacuum_step_hafnia_less_silica_eV": -2.968, "slab_gap_eV": 3.121, "highest_filled_state_shares": {"Si": 0.04, "O": 0.95, "Hf": 0.0, "Zr": 0.0, "Al": 0.01}, "lowest_empty_state_shares": {"Si": 0.0, "O": 0.41, "Hf": 0.58, "Zr": 0.01, "Al": 0.0}, "threshold_shift_V": 1.367, "largest_force_left_eV_per_angstrom": 0.044, "dopants": {"Al": {"effective_coordination_number": 3.87, "oxygen_bond_angstrom": 1.796, "share_of_its_oxygens_on_Si": 0.43, "share_of_its_oxygens_on_Hf": 0.14}, "Zr": {"effective_coordination_number": 4.92, "oxygen_bond_angstrom": 2.053, "share_of_its_oxygens_on_Si": 0.25, "share_of_its_oxygens_on_Hf": 0.64}}, "Si_O_Si_bridges": 42, "oxygens_on_one_Si": 12, "O_O_bonds": 0}, "structure_from_the_learned_potentials": {"cell_angstrom": [10.5, 10.5, 29.0], "elements": "Si Si Si Si O Si O O O O O O O O Si O Si O O O O Si Si O Si O Si Si O Si O Si O O Si O O Si Si O Si O O O Si O Si O O O O O O O O Si O O O Si O O O O O O Si O O O Si O O O O Hf Hf Hf O O Hf O Hf O Hf O O Hf O O Hf Hf O O Hf Hf O O Hf Hf O O O O Hf O O Hf O Hf O O Hf O O O O O O O Hf O O O O Hf Hf O O O O O Hf Hf O O O O O O O O Hf Hf Zr Zr O O O O Zr Zr O Zr O O O O O Al Al O O O O O Zr", "tags": "10110101010010101001100110010000001010010001110011011111001011010101111012222222211112211112212111111122111221212121221211121121221112221212222211111111111111111111111", "positions_angstrom": [[6.988, 8.547, 15.665], [0.029, 0.477, 6.217], [4.401, 1.189, 10.949], [1.413, 0.959, 9.899], [0.359, 4.674, 5.578], [8.925, 1.575, 10.498], [9.82, 3.483, 7.6], [8.681, 0.071, 9.796], [0.684, 6.24, 7.788], [7.38, 8.741, 14.086], [0.181, 1.954, 5.566], [3.672, 9.9, 7.87], [10.141, 7.501, 9.955], [10.15, 7.222, 5.589], [4.417, 3.859, 9.507], [7.643, 7.976, 5.667], [10.325, 6.112, 9.134], [6.54, 6.491, 7.465], [8.519, 3.264, 5.297], [4.909, 10.41, 10.081], [1.132, 7.702, 12.078], [5.299, 6.483, 8.477], [2.772, 0.63, 7.268], [6.432, 2.711, 17.912], [8.994, 8.714, 13.748], [7.267, 3.893, 7.52], [9.726, 9.904, 8.738], [1.934, 4.811, 11.02], [4.418, 3.445, 7.969], [9.18, 8.419, 6.094], [9.658, 9.838, 5.418], [4.358, 3.107, 6.398], [4.987, 6.878, 5.386], [2.139, 1.494, 8.496], [8.151, 5.218, 12.834], [1.559, 10.446, 6.426], [3.866, 7.999, 12.636], [0.732, 6.16, 6.158], [6.57, 6.749, 5.877], [5.2, 7.977, 9.106], [3.713, 6.039, 6.049], [9.44, 8.628, 7.713], [3.912, 6.239, 7.653], [5.05, 2.59, 10.288], [4.157, 9.214, 9.3], [2.878, 6.12, 11.158], [8.556, 4.02, 8.474], [9.779, 0.637, 7.662], [5.206, 1.3, 12.325], [9.25, 6.061, 11.937], [2.232, 6.563, 5.656], [0.114, 1.734, 10.561], [5.287, 5.264, 9.585], [9.18, 8.62, 12.157], [8.44, 2.922, 9.66], [10.088, 7.427, 11.577], [7.074, 5.351, 5.226], [8.817, 5.601, 8.798], [8.04, 1.554, 11.836], [9.993, 3.36, 5.989], [0.614, 5.106, 10.123], [2.725, 1.045, 10.932], [3.708, 4.437, 5.701], [0.726, 10.002, 9.462], [3.584, 1.677, 6.31], [9.207, 4.67, 14.056], [7.146, 3.866, 5.895], [2.913, 3.891, 10.118], [2.954, 8.608, 10.231], [7.014, 6.179, 13.532], [2.7, 7.675, 11.548], [5.812, 2.971, 5.665], [2.271, 3.055, 17.721], [0.743, 6.709, 23.721], [7.746, 6.708, 23.714], [4.246, 0.09, 22.243], [5.995, 2.754, 23.344], [7.746, 0.092, 22.245], [5.995, 4.225, 21.951], [9.498, 6.753, 21.758], [9.495, 2.754, 23.35], [3.921, 0.481, 16.334], [2.246, 1.524, 16.274], [7.591, 8.073, 19.606], [0.769, 9.671, 18.434], [5.997, 6.752, 21.758], [9.496, 4.225, 21.959], [7.79, 4.311, 18.486], [5.393, 8.246, 15.556], [4.182, 5.672, 20.133], [7.908, 9.671, 18.428], [7.746, 5.34, 22.24], [7.742, 3.902, 23.771], [0.698, 5.64, 19.96], [0.746, 5.342, 22.246], [9.499, 0.667, 15.809], [2.534, 5.634, 18.11], [7.841, 5.612, 20.108], [0.706, 4.453, 18.221], [2.5, 1.923, 19.748], [8.003, 1.809, 15.235], [4.29, 2.917, 19.56], [2.492, 1.505, 21.761], [2.494, 9.478, 21.96], [9.53, 1.871, 19.685], [0.658, 0.413, 20.1], [0.893, 10.484, 16.478], [0.744, 0.092, 22.246], [5.997, 1.502, 21.76], [5.969, 6.816, 19.708], [2.492, 6.756, 21.762], [7.359, 4.038, 12.133], [4.246, 5.34, 22.242], [7.745, 2.891, 19.989], [4.247, 6.707, 23.716], [9.527, 3.238, 18.122], [9.494, 9.476, 21.954], [4.246, 3.9, 23.769], [4.202, 0.408, 20.059], [5.996, 9.474, 21.954], [6.041, 1.604, 19.622], [9.412, 0.58, 18.052], [7.821, 0.379, 20.102], [0.745, 1.459, 23.721], [9.458, 5.782, 18.006], [9.559, 7.054, 19.627], [2.495, 2.754, 23.346], [0.329, 2.124, 15.234], [7.744, 9.15, 23.771], [0.742, 9.152, 23.772], [4.52, 8.093, 19.236], [0.802, 3.007, 19.849], [2.569, 7.074, 19.557], [2.494, 8.004, 23.348], [4.246, 9.149, 23.77], [0.746, 3.902, 23.774], [7.661, 7.298, 16.442], [7.746, 1.459, 23.72], [6.01, 10.485, 18.324], [4.245, 1.458, 23.715], [2.496, 4.226, 21.957], [9.495, 1.505, 21.764], [5.996, 8.002, 23.344], [9.494, 8.003, 23.344], [6.608, 2.956, 15.852], [4.172, 4.396, 18.156], [4.136, 5.572, 14.172], [0.484, 4.931, 16.052], [5.698, 3.126, 14.039], [7.712, 4.507, 16.372], [5.202, 7.108, 13.818], [4.056, 9.877, 18.053], [4.639, 3.842, 16.31], [9.095, 5.978, 15.793], [9.634, 7.436, 14.538], [7.674, 9.849, 16.397], [9.62, 8.517, 18.144], [9.673, 10.056, 14.266], [2.404, 0.604, 18.294], [4.17, 3.892, 14.587], [6.601, 2.446, 12.42], [2.424, 8.539, 18.032], [1.446, 4.264, 12.474], [0.82, 8.143, 19.928], [5.967, 5.417, 18.275], [2.64, 3.019, 14.762], [0.72, 3.85, 14.316]]}, "structure_after_r2SCAN": {"cell_angstrom": [10.5, 10.5, 29.0], "elements": "Si Si Si Si O Si O O O O O O O O Si O Si O O O O Si Si O Si O Si Si O Si O Si O O Si O O Si Si O Si O O O Si O Si O O O O O O O O Si O O O Si O O O O O O Si O O O Si O O O O Hf Hf Hf O O Hf O Hf O Hf O O Hf O O Hf Hf O O Hf Hf O O Hf Hf O O O O Hf O O Hf O Hf O O Hf O O O O O O O Hf O O O O Hf Hf O O O O O Hf Hf O O O O O O O O Hf Hf Zr Zr O O O O Zr Zr O Zr O O O O O Al Al O O O O O Zr", "tags": "10110101010010101001100110010000001010010001110011011111001011010101111012222222211112211112212111111122111221212121221211121121221112221212222211111111111111111111111", "positions_angstrom": [[7.099, 8.863, 15.575], [0.029, 0.477, 6.217], [4.424, 1.225, 10.966], [1.421, 0.972, 9.901], [0.359, 4.674, 5.578], [8.935, 1.592, 10.492], [9.82, 3.483, 7.6], [8.68, 0.088, 9.796], [0.684, 6.24, 7.788], [7.505, 9.019, 13.998], [0.181, 1.954, 5.566], [3.672, 9.9, 7.87], [10.179, 7.556, 9.908], [10.15, 7.222, 5.589], [4.438, 3.874, 9.494], [7.643, 7.976, 5.667], [10.32, 6.138, 9.122], [6.54, 6.491, 7.465], [8.519, 3.264, 5.297], [4.924, 10.431, 10.107], [1.178, 7.772, 12.059], [5.299, 6.483, 8.477], [2.772, 0.63, 7.268], [6.58, 3.101, 17.842], [9.114, 9.006, 13.637], [7.267, 3.893, 7.52], [9.726, 9.904, 8.738], [1.978, 4.909, 10.97], [4.418, 3.445, 7.969], [9.18, 8.419, 6.094], [9.658, 9.838, 5.418], [4.358, 3.107, 6.398], [4.987, 6.878, 5.386], [2.139, 1.494, 8.496], [8.205, 5.388, 12.824], [1.559, 10.446, 6.426], [3.9, 8.15, 12.573], [0.732, 6.16, 6.158], [6.57, 6.749, 5.877], [5.202, 7.984, 9.109], [3.713, 6.039, 6.049], [9.44, 8.628, 7.713], [3.912, 6.239, 7.653], [5.076, 2.621, 10.296], [4.182, 9.244, 9.288], [2.932, 6.21, 11.108], [8.556, 4.02, 8.474], [9.779, 0.637, 7.662], [5.23, 1.381, 12.348], [9.254, 6.243, 11.903], [2.232, 6.563, 5.656], [0.121, 1.755, 10.554], [5.314, 5.269, 9.585], [9.303, 8.832, 12.057], [8.436, 2.938, 9.67], [10.14, 7.563, 11.524], [7.074, 5.351, 5.226], [8.817, 5.601, 8.798], [8.058, 1.614, 11.844], [9.993, 3.36, 5.989], [0.625, 5.158, 10.127], [2.742, 1.083, 10.934], [3.708, 4.437, 5.701], [0.719, 10.019, 9.478], [3.584, 1.677, 6.31], [9.303, 4.942, 14.049], [7.146, 3.866, 5.895], [2.94, 3.939, 10.12], [2.942, 8.677, 10.185], [7.096, 6.381, 13.525], [2.733, 7.761, 11.504], [5.812, 2.971, 5.665], [2.372, 3.482, 17.668], [0.838, 7.209, 23.658], [7.842, 7.208, 23.651], [4.341, 0.59, 22.181], [6.091, 3.254, 23.281], [7.841, 0.592, 22.182], [6.091, 4.725, 21.888], [9.593, 7.253, 21.696], [9.59, 3.254, 23.288], [3.985, 0.826, 16.274], [2.32, 1.876, 16.225], [7.661, 8.523, 19.516], [0.855, 10.098, 18.394], [6.092, 7.252, 21.696], [9.592, 4.725, 21.897], [7.882, 4.745, 18.416], [5.509, 8.535, 15.471], [4.268, 6.136, 20.08], [7.983, 10.117, 18.345], [7.842, 5.839, 22.178], [7.837, 4.402, 23.708], [0.798, 6.1, 19.902], [0.841, 5.841, 22.184], [9.604, 0.968, 15.706], [2.623, 6.083, 18.042], [7.937, 6.073, 20.044], [0.804, 4.886, 18.154], [2.597, 2.386, 19.668], [8.147, 2.177, 15.181], [4.398, 3.376, 19.471], [2.588, 2.005, 21.699], [2.59, 9.978, 21.897], [9.618, 2.314, 19.609], [0.744, 0.876, 20.045], [0.982, 10.808, 16.423], [0.839, 0.592, 22.184], [6.093, 2.002, 21.698], [6.061, 7.251, 19.638], [2.587, 7.256, 21.7], [7.452, 4.142, 12.202], [4.341, 5.84, 22.18], [7.834, 3.354, 19.944], [4.343, 7.206, 23.654], [9.623, 3.673, 18.076], [9.59, 9.976, 21.892], [4.342, 4.399, 23.707], [4.288, 0.88, 20.004], [6.092, 9.974, 21.892], [6.142, 2.063, 19.552], [9.493, 1.009, 17.97], [7.921, 0.835, 20.036], [0.84, 1.959, 23.659], [9.556, 6.208, 17.944], [9.638, 7.497, 19.551], [2.591, 3.254, 23.284], [0.427, 2.438, 15.201], [7.839, 9.65, 23.709], [0.838, 9.652, 23.709], [4.628, 8.529, 19.158], [0.899, 3.458, 19.792], [2.654, 7.512, 19.493], [2.59, 8.504, 23.285], [4.342, 9.649, 23.708], [0.841, 4.402, 23.711], [7.792, 7.654, 16.385], [7.841, 1.959, 23.658], [6.098, 10.935, 18.27], [4.34, 1.957, 23.653], [2.591, 4.726, 21.895], [9.59, 2.005, 21.702], [6.091, 8.502, 23.281], [9.59, 8.503, 23.282], [6.743, 3.311, 15.782], [4.251, 4.838, 18.057], [4.229, 5.844, 14.142], [0.58, 5.284, 16.019], [5.731, 3.308, 14.011], [7.799, 4.898, 16.317], [5.295, 7.371, 13.757], [4.148, 10.312, 18.016], [4.764, 4.203, 16.266], [9.202, 6.324, 15.721], [9.763, 7.754, 14.459], [7.745, 10.196, 16.304], [9.701, 8.959, 18.101], [9.763, 10.373, 14.146], [2.475, 1.043, 18.233], [4.267, 4.169, 14.549], [6.636, 2.542, 12.406], [2.519, 8.977, 18.009], [1.506, 4.415, 12.45], [0.904, 8.589, 19.878], [6.053, 5.834, 18.219], [2.729, 3.348, 14.767], [0.799, 4.159, 14.286]]}, "run_times": ["melt and quench of 2 cells with the learned potential PET-MAD, 64 runs (167 atoms): 2,811 to 7,148 s each on 4 vCPUs (AMD EPYC, Intel Xeon).", "r²SCAN relaxation, 128 runs (167 atoms): 130 to 963 s each on 16 vCPUs (AMD EPYC, Intel Xeon).", "HSE06 single point, 4 runs (167 atoms): 444 to 1,041 s each on 16 vCPUs (AMD EPYC, Intel Xeon)."]}